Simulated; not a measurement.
{"formula": "C7H6BrNO", "space_group": "P2_1/c", "property": "relaxed structure and formation energy", "method": {"name": "r²SCAN+rVV10", "program": "dft", "known_error": "On molecular and organic crystals with hydrogen in our tests, none with a Hubbard U, it put 14 formation energies 0.1 eV per atom below their measured enthalpies, and made volumes 5% too small, on average. Its competing phases and elements may have used any of our builds. Put on one zero, their energies agreed within 0.13 meV per atom in nine of ten, but about one magnetic run in fifty ended in another state."}, "notes": ["The hull is built from a list of measured and predicted phases of these elements, in the same method. Most of those were relaxed by a learned potential and then loosely by DFT, which in a few left the potential's cell as it was.", "The formation energy leaves out zero-point energy, which matters with so much hydrogen.", "The cohesive energy is relative to free atoms, and not to free molecules.", "An organic compound can lie far above the hull and still keep, since its bonds change only over high barriers.", "The groups are judged by their atoms' distances, and leave out bonds to metals.", "A label such as C1 counts that element's sites, in the structure's order.", "The formation energy is relative to graphite, H₂ molecules, O₂ molecules, N₂ molecules and solid Br₂.", "Our list of phases has no other structure of this formula, so none was compared.", "In a crystal of molecules, the gap in r²SCAN+rVV10 was typically 35 to 45% narrower than by G₀W₀ in our tests."], "values": {"formation_energy_eV_per_atom": -0.022, "energy_above_hull_meV_per_atom": 403, "cohesive_energy_eV_per_atom": 4.84, "band_gap_eV": 3.07, "gap_is_direct": true, "least_direct_gap_eV": 3.07, "density_g_per_cm3": 1.95, "volume_Å3_per_atom": 10.64, "magnetic_order": "none", "covalent_groups_of_non_metals_per_formula_unit": {"C7H6BrNO": 1}, "dimensions_of_bonding": 0, "is_polar": false, "nearest_neighbours_Å": {"H–O": 0.99, "C–H": 1.08, "C–N": 1.28, "C–C": 1.38, "C–Br": 1.91}, "neighbours": {"C1, C2, C3 and C4": "1 H at 1.08 Å and 2 C at 1.38 to 1.40 Å (C–C–C 119 to 122°)", "C5": "2 C at 1.39 and 1.40 Å (122° apart) and 1 Br at 1.91 Å", "C6": "3 C (2 at 1.40 and 1 at 1.45 Å)", "C7": "1 H at 1.09 Å, 1 N at 1.28 Å and 1 C at 1.45 Å (N–C–C 121°)", "H1, H2, H3, H4 and H6": "1 C at 1.08 to 1.09 Å", "H5": "1 O at 0.99 Å, facing 1 N at 1.79 Å (O–H···N 156°)", "O": "1 H at 0.99 Å and 1 N at 1.38 Å", "N": "1 C at 1.28 Å and 1 O at 1.38 Å (C–N–O 113°)", "Br": "1 C at 1.91 Å"}, "lowest_mixture_of_other_formulas": [{"formula": "C", "share_of_atoms": 0.438}, {"formula": "NH4Br", "space_group": "P-43m", "share_of_atoms": 0.375, "formation_energy_eV_per_atom": -0.6, "structure_is_from": "the Materials Project"}, {"formula": "H2O", "space_group": "R-3", "share_of_atoms": 0.188, "formation_energy_eV_per_atom": -1.067, "structure_is_from": "the Materials Project"}], "energy_above_that_mixture_meV_per_atom": 403}, "structure": {"cell": {"a": 7.647, "b": 3.927, "c": 22.95, "beta": 98.87}, "sites": [["C", "4e", 0.0131, 0.1299, 0.3205], ["C", "4e", 0.0679, 0.6195, 0.5919], ["C", "4e", 0.1034, 0.4963, 0.4241], ["C", "4e", 0.1138, 0.6973, 0.1439], ["C", "4e", 0.1847, 0.2529, 0.8371], ["C", "4e", 0.2351, 0.0653, 0.889], ["C", "4e", 0.4138, 0.5647, 0.4053], ["H", "4e", 0.0205, 0.4833, 0.2196], ["H", "4e", 0.1381, 0.6423, 0.4642], ["H", "4e", 0.167, 0.5611, 0.5644], ["H", "4e", 0.2473, 0.6022, 0.1566], ["H", "4e", 0.3665, -0.0147, 0.5069], ["H", "4e", 0.4846, -0.0075, 0.1207], ["O", "4e", 0.372, 0.1325, 0.5423], ["N", "4e", 0.4525, 0.7333, 0.9491], ["Br", "4e", 0.3518, 0.1332, 0.2865]], "relaxed_in": "r²SCAN+rVV10", "before_relaxation": {"source": "a measured one from the Crystallography Open Database", "space_group": "P2_1/c", "cell": {"a": 7.74, "b": 4.001, "c": 23.267, "beta": 98.81}, "sites": [["C", "4e", 0.017, 0.1467, 0.3206], ["C", "4e", 0.0625, 0.609, 0.5927], ["C", "4e", 0.107, 0.5045, 0.423], ["C", "4e", 0.1078, 0.7117, 0.1438], ["C", "4e", 0.1869, 0.2357, 0.8371], ["C", "4e", 0.2361, 0.0537, 0.8881], ["C", "4e", 0.4148, 0.5747, 0.4046], ["H", "4e", 0.0131, 0.5239, 0.2144], ["H", "4e", 0.1366, 0.6248, 0.4583], ["H", "4e", 0.148, 0.5642, 0.5684], ["H", "4e", 0.2241, 0.6334, 0.1545], ["H", "4e", 0.368, 0.011, 0.5131], ["H", "4e", 0.4963, 0.0116, 0.1172], ["O", "4e", 0.3721, 0.133, 0.5438], ["N", "4e", 0.4512, 0.7294, 0.9481], ["Br", "4e", 0.3516, 0.1586, 0.2865]]}}, "measured": ["Measured at 100 K: a = 7.740 Å, b = 4.001 Å, c = 23.267 Å and β = 98.81° (Zonouzi et al., Acta Crystallographica E, 2011; COD 2231423). The relaxed volume is 4.4% smaller. In the measured cell, the relaxed fractional coordinates put every atom but H within 0.11 Å of its measured place, and every H within 0.22 Å. A measured place of H is often rough, above all where it was found with X-rays, which hardly see H and put it too near the atom that it is bonded to."], "notes_on_the_results": {"notes": ["DFT reaches this structure both by itself and after a learned potential has taken the relaxation's first steps. No distortion of lower symmetry was looked for, except any that an order of spins or orbitals brings, so the crystal may be unstable against one.", "The strongest bonds, judged by their lengths, form separate C₇H₆ONBr groups, and the shortest contact between those is H–N at 1.79 Å. Between atoms other than H it is O–N at 2.72 Å.", "No moments survive from a start with parallel spins.", "The band gap is direct, at the zone-boundary point k = (0.5, 0, 0). Here k is in the reciprocal axes of the conventional cell."]}, "run_times": {"relaxation_and_ground_state": ["The learned potential PET-MAD, first guess at the structure, which DFT may not use (64 atoms): 45 s on 4 vCPUs (AMD EPYC).", "r²SCAN+rVV10 single point, 2 runs (64 atoms, 18 k-points, spin-polarised): 19 to 21 s each on 16 vCPUs (Intel Xeon).", "r²SCAN+rVV10 relaxation, 5 runs (64 atoms): from 19 s (18 k-points, 3 steps) to 55 s (18 k-points, 14 steps) on 16 vCPUs (Intel Xeon), summing to 2.5 min.", "r²SCAN+rVV10 single point with band energies, 3 runs (64 atoms, 18 k-points): from 15 s (bands at 10 k-points) to 37 s (bands at 61 k-points) on 16 vCPUs (Intel Xeon), summing to 71 s.", "Together these used 73 vCPU-minutes."]}}